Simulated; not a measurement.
{"formula": "Zn4O3S", "space_group": "I-42m", "property": "Seebeck coefficient against doping and temperature", "of": {"carriers": "electrons"}, "method": {"name": "Boltzmann equation at a constant relaxation time, on r²SCAN's bands with spin–orbit coupling", "program": "The DFT code and BoltzTraP2 26.3.1", "known_error": "In our only tests with gaps over 1 eV in r²SCAN, on three oxides and TiCoSb, whose gaps reach 2.2 eV, it fell short of all 14 measured coefficients, typically by a third."}, "notes": ["BoltzTraP2 interpolated the bands from 171 k-points that symmetry leaves distinct, and misses further points near the edges by about 2 meV.", "Each mass is that of one parabolic band with as many electrons and the same conductivity or Seebeck coefficient.", "The values without an axis are for grains of all orientations side by side.", "While one sign of carrier conducts, the coefficient depends on how the relaxation time changes with energy, and not on its length. The second set of values has scattering in proportion to the density of states, which in doped crystals missed measurements by more, nearly always falling short, and sometimes had the wrong sign.", "The highest power factor is sought among the dopings of 10¹⁷ to 10²¹ per cm³ that give the coefficient the carriers' own sign, and leave the Fermi level within 0.5 eV of the gap.", "Doping only moves the Fermi level in the static crystal's bands, which is crude at 10²¹ per cm³. Phonon drag and polarons are left out, and whether the crystal can be so doped or so heated isn't calculated.", "The remaining notes are on the crystal's structure and ground state.", "The gap of an oxide of Zn, Cd, In or tetravalent Sn in r²SCAN is often half the real one."], "caution": "Some of these results are doubtful; see the notes after them.", "structure": {"cell": {"a": 4.782, "c": 9.38}, "sites": [["Zn", "8i", 0.2231, 0.2231, 0.1367], ["O", "2a", 0, 0, 0], ["O", "4d", 0, 0.5, 0.25], ["S", "2b", 0, 0, 0.5]], "relaxed_in": "r²SCAN", "starting_structure": "a calculated one from the Open Quantum Materials Database"}, "values": {"net_doping_per_cm3": [1e+18, 1e+19, 1e+20, 1e+21], "seebeck_coefficient_microvolt_per_K": {"300 K": [-278, -111, -30, null], "600 K": [-370, -184, -60, null], "900 K": [-426, -236, -88, null]}, "seebeck_coefficient_with_scattering_by_density_of_states_microvolt_per_K": {"300 K": [-227, -73, -12, null], "600 K": [-314, -134, -26, null], "900 K": [-367, -178, -42, null]}, "seebeck_coefficient_by_axis_microvolt_per_K": {"a": {"300 K": [-278, -110, -30, null], "600 K": [-370, -184, -60, null], "900 K": [-426, -236, -88, null]}, "c": {"300 K": [-278, -111, -30, null], "600 K": [-370, -184, -60, null], "900 K": [-427, -236, -89, null]}}, "conductivity_over_relaxation_time_1e18_per_ohm_m_s": {"300 K": [0.15, 1.4, 11, null], "600 K": [0.13, 1.3, 10, null], "900 K": [0.13, 1.2, 10, null]}, "conductivity_over_relaxation_time_by_axis_1e18_per_ohm_m_s": {"a": {"300 K": [0.14, 1.3, 10, null], "600 K": [0.13, 1.2, 10, null], "900 K": [0.12, 1.2, 9.8, null]}, "c": {"300 K": [0.16, 1.5, 12, null], "600 K": [0.15, 1.4, 12, null], "900 K": [0.14, 1.3, 11, null]}}, "undoped_seebeck_coefficient_microvolt_per_K": {"900 K": -543}, "undoped_seebeck_coefficient_with_scattering_by_density_of_states_microvolt_per_K": {"900 K": -694}, "undoped_seebeck_coefficient_by_axis_microvolt_per_K": {"a": {"900 K": -524}, "c": {"900 K": -576}}, "undoped_conductivity_over_relaxation_time_1e18_per_ohm_m_s": {"900 K": 0.0031}, "undoped_conductivity_over_relaxation_time_by_axis_1e18_per_ohm_m_s": {"a": {"900 K": 0.003}, "c": {"900 K": 0.0033}}, "undoped_carriers_of_each_sign_per_cm3": {"900 K": 2.2e+16}, "fermi_level_above_the_conduction_band_bottom_eV": {"300 K": [-0.01, 0.08, 0.35, null], "600 K": [-0.09, 0.05, 0.34, null], "900 K": [-0.19, 0.01, 0.33, null]}, "conductivity_mass_in_electron_masses": {"300 K": [0.19, 0.2, 0.26, null], "600 K": [0.21, 0.22, 0.27, null], "900 K": [0.22, 0.23, 0.28, null]}, "seebeck_mass_in_electron_masses": {"300 K": [0.18, 0.19, 0.22, null], "600 K": [0.19, 0.19, 0.22, null], "900 K": [0.2, 0.2, 0.22, null]}, "highest_power_factor_over_relaxation_time_1e10_W_per_m_K2_s": {"300 K": 1.7, "600 K": 4.7, "900 K": 8.6}, "doping_at_that_power_factor_per_cm3": {"300 K": 7e+18, "600 K": 2e+19, "900 K": 4e+19}, "seebeck_coefficient_at_that_power_factor_microvolt_per_K": {"300 K": -131, "600 K": -132, "900 K": -133}, "gap_of_these_bands_eV": 1.32}, "ground_state": {"method": "r²SCAN", "program": "dft", "energy_above_hull_meV_per_atom": 68, "magnetic_order": "none"}, "notes_on_the_results": {"notes": ["The bands have a gap of 1.32 eV, against a gap of 1.33 eV without spin–orbit coupling.", "Within 0.3 eV of their bottom, the conduction bands have minima at Γ (one valley).", "The undoped values hang on the gap, and the coefficient above all on the assumption that electrons and holes have the same relaxation time. At 900 K they hold only for a perfect crystal, since a real one's defects can outnumber so few carriers. At 900 K the coefficient can be tens of μV/K off, since the sums count no state over 18 kT from the Fermi level. At 300 and 600 K the gap is too wide for the sums to give them.", "A null Seebeck coefficient at one doping is where the Fermi level would lie over 0.5 eV beyond the gap, which wasn't calculated."]}, "run_times": {"this_property": ["r²SCAN+SOC single point with band energies, 3 runs (8 atoms, 5×5×5 k-mesh): from 7 s (bands at 48 k-points) to 14 s (bands at 107 k-points) on 16 vCPUs (AMD EPYC), summing to 30 s.", "BoltzTraP2, band interpolation and Boltzmann transport (8 atoms, 10 bands, 171 irreducible k-points): 8 s on 4 vCPUs (AMD EPYC).", "BoltzTraP2, band interpolation and search for valleys (8 atoms, 10 bands, 171 irreducible k-points): 5 s on 4 vCPUs (AMD EPYC).", "Together these used 8.9 vCPU-minutes."]}}